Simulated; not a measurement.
{"material": "Fd-3m NdMg₂(100) on Fm-3m YSe(100)", "family": "joints between two conductors", "design": {"substrate": "YSe", "film": "NdMg2", "fit": 1}, "method": "One abrupt interface between two stoichiometric slabs in vacuum, at 0 K, with the film strained to the substrate. Indices are on the axes of each space group's standard setting. Each crystal was relaxed beforehand in r²SCAN+rVV10 in VASP. The learned potential PET-MAD ranked its faces and endings, and with D3 chose the arrangement, and but for magnetic metals and some other magnets set the film's thinning and inner displacements and each slab's far face, which DFT holds as they are. r²SCAN+rVV10 in our DFT code (PAW, 480 eV, dipole correction) relaxed up to 6 Å on each side of the interface, and the same atoms of each slab alone, for up to three pairs of endings. The values are those of the pair with the highest work of separation less the cost of its two cuts, which is the potential's less what the bare slabs gain in DFT.", "check_against_measurements": {"summary": "The works were compared with published values for 30 pairs. The 6 pairs of solid elements, whose values rest on estimated surface energies, were 0.27 J/m² off (root mean square), but the 24 of a metal on a carbide, nitride or boride, mostly measured as liquid drops and then raised by 28% (the median by which the solid metals' calculated surface energies exceed their liquids' measured surface tensions), were 1.3 J/m² too high on average, and their differences hardly beat predicting none (1.15 against 1.26 J/m²). The work functions of 41 faces, nearly all of elements, were 0.31 eV off, and 0.11 eV too low on average. Works between other compounds, and the distance, are unchecked. About a fifth of the library was added after this comparison: most of its magnets, ordered alloys and semimetals, every crystal of over 24 atoms, and those with Pr, Nd or a noble gas.", "properties": {"work of separation": {"bar": "missed, with an error in a change of 1.18 J/m², against a bar of 0.45 and 1.44 for predicting no change", "least_change_taken_as_resolved": "1.45 J/m²"}, "contact potential": {"bar": "missed, with an error in a change of 0.41 eV, against a bar of 0.30 and 0.82 for predicting no change", "least_change_taken_as_resolved": "0.45 eV"}}}, "warnings": ["The 4f electrons of Nd are held in the core, as for a trivalent atom, by pslibrary's PAW files with an added f projector that was set by agreement with VASP.", "Nothing tests how far the two crystals would react in time, or whether this interface could be grown. Other faces, endings or oxygen contents can give very different values."], "caution": "Some of these results are doubtful; see the notes after them.", "substrate": {"formula": "YSe", "space_group": "Fm-3m", "lattice_lengths_A": [5.742, 5.742, 5.742], "face": "(100)", "cells_in_the_ending": 1, "outer_planes_before_relaxing": "YSe, YSe at 2.9 Å", "on_the_relaxed_bare_face": "each element's outermost atom lies at a depth of 0.0 Å for Se and 0.5 Å for Y", "bare_work_function_eV": 2.7}, "film": {"formula": "NdMg2", "space_group": "Fd-3m", "lattice_lengths_A": [8.653, 8.653, 8.653], "face": "(100)", "cells_in_the_ending": 1, "outer_planes_before_relaxing": "Nd, Mg₂ at 1.1 Å, Nd at 2.2 Å", "on_the_relaxed_bare_face": "each element's outermost atom lies at a depth of 0.0 Å for Nd and 0.7 Å for Mg", "note": "The lattice lengths are the unstrained crystal's, and the bare levels the strained film's.", "bare_work_function_eV": 3.07}, "fit": "4 cells of NdMg₂(100) on 9 of YSe(100), with [01-1] along [011], in 148.3 Å² and 162 atoms; the film is strained by −0.5% and −0.5% in the plane and +0.4% along its normal", "values": {"work_of_separation_J_per_m2": 1.03, "shortest_distance_across_A": 2.88, "contact_potential_eV": 0.38}, "standard_errors": {}, "definitions": {"work_of_separation_J_per_m2": "The energy to part the interface into two relaxed slabs, with the film still strained.", "shortest_distance_across_A": "The shortest distance between an atom of the substrate and one of the film.", "contact_potential_eV": "The film's work function less the substrate's, on the bare faces that join."}, "search": ["the learned potential PET-MAD, with D3's dispersion, relaxed 30 placings of 3 pairs of endings, and has a work of separation of 1.01 J/m² for this one", "YSe ends, before relaxing and in one cell of its face, in YSe, YSe at 2.9 Å", "NdMg₂ ends, before relaxing and in one cell of its face, in Nd, Mg₂ at 1.1 Å, Nd at 2.2 Å", "the potential has no spin, and was given La in place of Nd"], "other_endings": ["in the same DFT with NdMg₂ ending in Mg₂, Nd at 1.1 Å, Mg₂ at 2.2 Å, which ranks 0.25 J/m² behind: contact potential +0.87 eV and work of separation 0.87 J/m², with a bare work function of 3.57 eV for NdMg₂ and Mg–Se nearest across (its joined cell's furthest atom, of Nd, moved 0.64 Å)", "in the same DFT with NdMg₂ ending in Mg, Nd at 1.1 Å, Mg₂ at 2.2 Å (the cut goes through a plane of Mg₂, and leaves it partly filled, with Mg), which ranks 0.33 J/m² behind: contact potential +0.64 eV and work of separation 0.86 J/m², with a bare work function of 3.34 eV for NdMg₂ and Mg–Se nearest across (its joined cell's furthest atom, of Mg, moved 2.97 Å; less sure, for a rearranged joined cell and a rearranged bare slab)"], "bonding": "shortest distance across 2.88 Å (Nd–Se, the film's atom first); contacts within 1.17 times their covalent radii and 0.7 Å of both atoms' shortest: Nd–Se 4.7 per nm² at 2.88–3.53 Å, Nd–Y 1.3 per nm² at 3.35 Å, Mg–Y 5.4 per nm² at 3.38–3.73 Å", "structure": {"cell_A": [[12.18, 0.0, 0.0], [0.0, 12.18, 0.0], [0.0, 0.0, 40.32]], "symbols": "Y Se Y Se Y Se Y Se Y Se Y Se Y Se Y Se Y Se Y Se Y Se Y Se Y Se Y Se Y Se Y Se Y Se Y Se Y Se Y Se Y Se Y Se Y Se Y Se Y Se Y Se Y Se Y Se Y Se Y Se Y Se Y Se Y Se Y Se Y Se Y Se Y Se Y Se Y Se Y Se Y Se Y Se Y Se Y Se Y Se Mg Mg Nd Mg Mg Nd Mg Mg Nd Mg Mg Nd Mg Mg Nd Mg Mg Nd Mg Mg Nd Mg Mg Nd Mg Mg Nd Mg Mg Nd Mg Mg Nd Mg Mg Nd Mg Mg Nd Mg Mg Nd Mg Mg Nd Mg Mg Nd Mg Mg Nd Mg Mg Nd Mg Mg Nd Mg Mg Nd Mg Mg Nd Mg Mg Nd Mg Mg Nd Mg Mg Nd", "substrate_atoms": 90, "positions_from_the_learned_potential_A": [[12.18, 12.18, 7.61], [2.03, 2.03, 7.21], [2.03, 2.02, 10.19], [12.18, 12.18, 10.33], [0.0, 0.0, 13.13], [2.03, 2.03, 13.13], [2.02, 2.04, 15.93], [0.0, 12.17, 16.1], [0.0, 12.12, 19.54], [1.96, 2.0, 18.73], [12.18, 4.06, 7.61], [2.03, 6.09, 7.21], [2.03, 6.08, 10.19], [12.18, 4.06, 10.33], [0.0, 4.06, 13.13], [2.03, 6.09, 13.13], [2.04, 6.11, 16.03], [12.18, 4.07, 16.12], [12.18, 4.1, 19.24], [2.04, 6.17, 18.93], [12.18, 8.12, 7.61], [2.03, 10.15, 7.21], [2.03, 10.14, 10.19], [12.18, 8.12, 10.33], [0.0, 8.12, 13.13], [2.03, 10.15, 13.13], [2.04, 10.14, 15.95], [0.0, 8.13, 15.96], [0.0, 8.11, 18.75], [2.03, 10.12, 18.79], [4.06, 12.18, 7.61], [6.09, 2.03, 7.21], [6.09, 2.02, 10.19], [4.06, 12.18, 10.33], [4.06, 0.0, 13.13], [6.09, 2.03, 13.13], [6.09, 2.04, 16.03], [4.06, 0.01, 16.08], [4.05, 12.17, 19.06], [6.09, 2.03, 18.91], [4.06, 4.06, 7.61], [6.09, 6.09, 7.21], [6.09, 6.08, 10.19], [4.06, 4.06, 10.33], [4.06, 4.06, 13.13], [6.09, 6.09, 13.13], [6.09, 6.11, 15.99], [4.05, 4.06, 16.04], [4.04, 4.07, 18.95], [6.1, 6.05, 18.86], [4.06, 8.12, 7.61], [6.09, 10.15, 7.21], [6.09, 10.14, 10.19], [4.06, 8.12, 10.33], [4.06, 8.12, 13.13], [6.09, 10.15, 13.13], [6.09, 10.14, 16.0], [4.06, 8.13, 15.93], [4.18, 8.09, 18.7], [6.09, 10.17, 18.87], [8.12, 12.18, 7.61], [10.15, 2.03, 7.21], [10.15, 2.02, 10.19], [8.12, 12.18, 10.33], [8.12, 0.0, 13.13], [10.15, 2.03, 13.13], [10.16, 2.04, 15.93], [8.12, 0.01, 16.07], [8.14, 12.17, 19.05], [10.22, 2.0, 18.73], [8.12, 4.06, 7.61], [10.15, 6.09, 7.21], [10.15, 6.08, 10.19], [8.12, 4.06, 10.33], [8.12, 4.06, 13.13], [10.15, 6.09, 13.13], [10.14, 6.11, 16.03], [8.13, 4.06, 16.04], [8.15, 4.07, 18.95], [10.14, 6.17, 18.93], [8.12, 8.12, 7.61], [10.15, 10.15, 7.21], [10.15, 10.14, 10.19], [8.12, 8.12, 10.33], [8.12, 8.12, 13.13], [10.15, 10.15, 13.13], [10.14, 10.14, 15.95], [8.12, 8.13, 15.93], [8.01, 8.1, 18.7], [10.15, 10.12, 18.79], [3.05, 3.86, 33.1], [3.05, 0.83, 33.11], [0.01, 2.34, 32.08], [4.59, 5.39, 31.02], [1.51, 5.39, 31.01], [3.05, 2.35, 30.02], [0.01, 0.83, 28.84], [0.01, 3.86, 28.84], [3.05, 11.48, 27.73], [1.53, 2.34, 26.64], [4.58, 2.34, 26.64], [0.0, 5.4, 25.56], [3.08, 3.89, 24.49], [3.09, 0.81, 24.57], [0.01, 2.4, 23.3], [4.55, 5.4, 22.12], [1.46, 5.36, 22.21], [2.58, 2.24, 21.64], [9.14, 3.86, 33.1], [9.14, 0.83, 33.11], [6.1, 2.34, 32.08], [10.68, 5.39, 31.02], [7.6, 5.39, 31.01], [9.14, 2.35, 30.02], [6.1, 0.83, 28.84], [6.1, 3.86, 28.84], [9.14, 11.48, 27.73], [7.62, 2.34, 26.64], [10.67, 2.34, 26.64], [6.1, 5.39, 25.41], [9.12, 3.89, 24.5], [9.1, 0.81, 24.57], [6.1, 2.27, 22.07], [10.73, 5.35, 22.22], [7.64, 5.4, 22.11], [9.61, 2.24, 21.64], [3.05, 9.95, 33.1], [3.05, 6.92, 33.11], [0.01, 8.43, 32.08], [4.59, 11.48, 31.02], [1.51, 11.48, 31.01], [3.05, 8.44, 30.02], [0.01, 6.92, 28.84], [0.01, 9.95, 28.84], [3.05, 5.39, 27.73], [1.53, 8.43, 26.64], [4.58, 8.43, 26.64], [0.0, 11.49, 25.67], [3.05, 9.96, 24.52], [3.06, 6.9, 24.43], [0.01, 8.4, 23.41], [4.52, 11.44, 22.27], [1.43, 11.53, 22.48], [2.36, 8.6, 21.49], [9.14, 9.95, 33.1], [9.14, 6.92, 33.11], [6.1, 8.43, 32.08], [10.68, 11.48, 31.02], [7.6, 11.48, 31.01], [9.14, 8.44, 30.02], [6.1, 6.92, 28.84], [6.1, 9.95, 28.84], [9.14, 5.39, 27.73], [7.62, 8.43, 26.64], [10.67, 8.43, 26.64], [6.1, 11.48, 25.49], [9.14, 9.96, 24.51], [9.14, 6.9, 24.43], [6.09, 8.41, 23.24], [10.75, 11.53, 22.48], [7.66, 11.43, 22.26], [9.84, 8.59, 21.49]], "relaxed_positions_A": [[12.18, 12.18, 7.61], [2.03, 2.03, 7.21], [2.03, 2.02, 10.19], [12.18, 12.18, 10.33], [0.0, 0.0, 13.13], [2.03, 2.03, 13.13], [2.02, 2.04, 15.97], [0.0, 12.15, 16.1], [0.0, 12.09, 19.26], [1.99, 1.99, 18.77], [12.18, 4.06, 7.61], [2.03, 6.09, 7.21], [2.03, 6.08, 10.19], [12.18, 4.06, 10.33], [0.0, 4.06, 13.13], [2.03, 6.09, 13.13], [2.03, 6.08, 16.08], [12.18, 4.07, 16.05], [12.18, 4.07, 19.0], [2.05, 6.15, 19.02], [12.18, 8.12, 7.61], [2.03, 10.15, 7.21], [2.03, 10.14, 10.19], [12.18, 8.12, 10.33], [0.0, 8.12, 13.13], [2.03, 10.15, 13.13], [2.05, 10.12, 16.01], [0.0, 8.11, 15.95], [0.0, 8.06, 18.76], [2.06, 10.06, 18.85], [4.06, 12.18, 7.61], [6.09, 2.03, 7.21], [6.09, 2.02, 10.19], [4.06, 12.18, 10.33], [4.06, 0.0, 13.13], [6.09, 2.03, 13.13], [6.09, 2.02, 16.07], [4.06, -0.0, 16.03], [4.06, 12.14, 18.96], [6.09, 2.03, 18.9], [4.06, 4.06, 7.61], [6.09, 6.09, 7.21], [6.09, 6.08, 10.19], [4.06, 4.06, 10.33], [4.06, 4.06, 13.13], [6.09, 6.09, 13.13], [6.09, 6.09, 16.06], [4.06, 4.04, 15.99], [4.04, 4.06, 18.84], [6.09, 6.0, 18.99], [4.06, 8.12, 7.61], [6.09, 10.15, 7.21], [6.09, 10.14, 10.19], [4.06, 8.12, 10.33], [4.06, 8.12, 13.13], [6.09, 10.15, 13.13], [6.09, 10.13, 16.02], [4.06, 8.11, 15.92], [4.22, 8.04, 18.69], [6.09, 10.14, 18.91], [8.12, 12.18, 7.61], [10.15, 2.03, 7.21], [10.15, 2.02, 10.19], [8.12, 12.18, 10.33], [8.12, 0.0, 13.13], [10.15, 2.03, 13.13], [10.16, 2.04, 15.97], [8.12, -0.0, 16.03], [8.12, 12.14, 18.96], [10.19, 1.99, 18.77], [8.12, 4.06, 7.61], [10.15, 6.09, 7.21], [10.15, 6.08, 10.19], [8.12, 4.06, 10.33], [8.12, 4.06, 13.13], [10.15, 6.09, 13.13], [10.15, 6.08, 16.08], [8.12, 4.04, 15.99], [8.15, 4.06, 18.84], [10.13, 6.15, 19.02], [8.12, 8.12, 7.61], [10.15, 10.15, 7.21], [10.15, 10.14, 10.19], [8.12, 8.12, 10.33], [8.12, 8.12, 13.13], [10.15, 10.15, 13.13], [10.14, 10.12, 16.01], [8.13, 8.11, 15.92], [7.96, 8.04, 18.69], [10.12, 10.06, 18.85], [3.05, 3.89, 33.07], [3.05, 0.85, 33.07], [0.01, 2.37, 32.05], [4.59, 5.41, 30.98], [1.51, 5.41, 30.98], [3.05, 2.37, 29.99], [0.01, 0.85, 28.8], [0.0, 3.89, 28.8], [3.05, 11.5, 27.69], [1.53, 2.37, 26.61], [4.57, 2.37, 26.6], [0.0, 5.37, 25.5], [3.09, 3.91, 24.44], [3.08, 0.84, 24.52], [0.0, 2.49, 23.37], [4.55, 5.43, 22.07], [1.47, 5.39, 22.16], [2.59, 2.24, 21.58], [9.14, 3.89, 33.07], [9.14, 0.85, 33.07], [6.1, 2.37, 32.05], [10.68, 5.41, 30.98], [7.6, 5.41, 30.98], [9.14, 2.37, 29.99], [6.1, 0.85, 28.8], [6.09, 3.89, 28.8], [9.14, 11.5, 27.69], [7.62, 2.37, 26.61], [10.66, 2.37, 26.6], [6.09, 5.41, 25.4], [9.1, 3.91, 24.44], [9.1, 0.84, 24.52], [6.09, 2.29, 21.87], [10.72, 5.39, 22.16], [7.64, 5.43, 22.07], [9.59, 2.25, 21.58], [3.05, 9.98, 33.07], [3.05, 6.94, 33.07], [0.01, 8.46, 32.05], [4.59, 11.5, 30.98], [1.51, 11.5, 30.98], [3.05, 8.46, 29.99], [0.01, 6.94, 28.8], [0.0, 9.98, 28.8], [3.05, 5.41, 27.69], [1.53, 8.46, 26.61], [4.57, 8.46, 26.6], [0.0, 11.51, 25.6], [3.07, 9.98, 24.48], [3.08, 6.93, 24.39], [0.0, 8.44, 23.49], [4.53, 11.52, 22.25], [1.42, 11.57, 22.42], [2.47, 8.64, 21.48], [9.14, 9.98, 33.07], [9.14, 6.94, 33.07], [6.1, 8.46, 32.05], [10.68, 11.5, 30.98], [7.6, 11.5, 30.98], [9.14, 8.46, 29.99], [6.1, 6.94, 28.8], [6.09, 9.98, 28.8], [9.14, 5.41, 27.69], [7.62, 8.46, 26.61], [10.66, 8.46, 26.6], [6.09, 11.52, 25.48], [9.11, 9.98, 24.48], [9.11, 6.93, 24.39], [6.09, 8.46, 23.1], [10.77, 11.57, 22.42], [7.66, 11.52, 22.25], [9.71, 8.64, 21.48]], "largest_force_eV_per_A": 0.018}, "notes_on_the_results": {"warnings": ["The joined cell has rearranged, moving an atom of Nd in NdMg₂ by 1.5 Å, and another search could end elsewhere."]}, "run_times": ["structure search with the learned potential PET-MAD and D3 (162 atoms): 294 s on 16 vCPUs (AMD EPYC).", "r²SCAN+rVV10 relaxation of a slab in our DFT code, 7 runs (72 to 162 atoms): 49 to 2,338 s each on 16 vCPUs (Intel Xeon).", "r²SCAN+rVV10 single point of a slab in our DFT code, 3 runs (162 atoms): 354 to 495 s each on 60 vCPUs (AMD EPYC, Intel Xeon).", "r²SCAN+rVV10 single point of a slab in our DFT code, 4 runs (72 to 90 atoms): 77 to 277 s each on 16 vCPUs (Intel Xeon)."]}